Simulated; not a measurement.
{"material": "amorphous Ta₆₄Ti₃₆ oxide", "family": "optical oxide films and glasses", "design": {"base": "Ti", "second": "Ta", "second_percent": 64, "third": null, "third_percent": 0, "fourth": null, "fourth_percent": 0}, "nominal_atomic_percent": {"O": 69.88, "Ta": 19.28, "Ti": 10.84}, "method": "One cell of this glass, which learned potentials quenched from the melt and DFT then relaxed. One cell's values scatter about the glass's. Springs kept the hot anions from pairing. So fast a quench leaves more disorder than a real glass has, and the composition may really crystallise or unmix. VASP then calculated the cells in r²SCAN+rVV10 at one k-point, without spin. A cell counts as relaxed if no force is over 0.15 eV/Å. A learned potential proposes how the ions follow a strain or a field, and directions in which it slides are pinned. That can leave one cell's modulus a fifth too high. The moduli are Voigt's averages, an upper bound. Neighbours are counted within 1.32 times the cation's usual distance to its three nearest anions, and their means are over the cations. The mean bond length averages each kind of bond's median. The formation energy is from the elements' crystals and molecules, whose runs had their own cutoff and k-meshes, with no correction. The electrons' responses are plain r²SCAN's. The spectrum is of independent electrons on a finer mesh, with the empty bands raised by HSE06's shift. Tauc's line is fitted where α is 30,000 to 200,000 per cm, and no gap is given where it ends well below the cells' lowest transitions. The index is at 633 nm, from ε∞ in a finite field, with that spectrum's dispersion.", "check_against_measurements": {"summary": "Against measurements on dense films and bulk glasses of oxides and oxynitrides, this method's mean error, and its root-mean-square error in a change, were: density 1% low and 5% (45 cases); Young's modulus 18% low and 21% (29 cases); index 1% high and 3% (34 cases); dielectric constant κ 3% low and 37% (76 cases); Tauc gap 13% low and 23% (31 cases, and 1 with no value). Over amorphous materials of all sorts, they were 1% high and 2% for 50 bond lengths, and 1% high and 13% for 53 coordination numbers. No formation energy or thermal conductivity was compared.", "properties": {"density": {"bar": "met", "least_change_taken_as_resolved": "12%"}, "Young's modulus": {"bar": "missed, with an error in a change of 21% (23% among films), against a bar of 11% and 64% for predicting no change", "least_change_taken_as_resolved": "26%"}, "refractive index": {"bar": "missed, with an error in a change of 4.1% among films, against a bar of 3.5% and 19% for predicting no change", "least_change_taken_as_resolved": "7%"}, "dielectric constant κ": {"bar": "missed, with an error in a change of 37% (45% among films), against a bar of 15% and 90% for predicting no change", "least_change_taken_as_resolved": "57%"}, "Tauc gap": {"bar": "missed, with an error in a change of 23%, against a bar of 9% and 39% for predicting no change", "least_change_taken_as_resolved": "26%"}, "mean bond length": {"bar": "missed, with an error in a change of 2.7% among films, against a bar of 2% and 22% for predicting no change", "least_change_taken_as_resolved": "4%"}, "mean coordination number": {"bar": "missed, with an error in a change of 13% (15% among films), against a bar of 10% and 69% for predicting no change", "least_change_taken_as_resolved": "17%"}}}, "atoms_in_the_cell": {"O": 72, "Ta": 20, "Ti": 11}, "density_g_per_cm3": 6.883, "youngs_modulus_gpa": 103.72, "mean_coordination": 5.806, "mean_bond_length_angstrom": 1.961, "formation_energy_ev_per_atom": -3.104, "static_dielectric_constant": 26.558, "refractive_index": 2.276, "tauc_gap_ev": 4.167, "bulk_modulus_gpa": 72.71, "shear_modulus_gpa": 41.085, "electronic_dielectric_constant": 4.926, "hse06_gap_between_levels_at_gamma_ev": 4.165, "failures": [], "structure_from_the_learned_potential": {"cubic_cell_side_angstrom": 10.91, "positions_angstrom": {"O": [[9.479, 2.263, 8.238], [9.659, 10.813, 4.399], [9.135, 6.27, 8.718], [9.105, 0.706, 10.315], [2.992, 5.068, 10.667], [3.627, 9.4, 3.578], [5.648, 8.399, 4.703], [2.79, 6.798, 5.459], [2.034, 1.762, 6.722], [8.815, 9.769, 2.033], [10.531, 3.104, 10.588], [2.974, 6.117, 8.215], [7.242, 0.906, 4.714], [4.421, 7.001, 2.626], [0.107, 1.002, 1.339], [0.462, 9.263, 5.679], [0.438, 6.827, 7.172], [0.725, 5.975, 9.831], [10.532, 6.746, 4.587], [1.06, 0.921, 9.326], [4.196, 8.187, 9.549], [8.652, 3.619, 1.231], [1.632, 3.383, 8.702], [1.796, 7.21, 3.22], [0.007, 3.069, 5.92], [0.811, 4.901, 1.398], [8.243, 8.823, 5.605], [1.536, 0.625, 4.582], [2.295, 2.619, 0.378], [4.876, 4.277, 7.532], [2.467, 7.56, 0.816], [0.735, 9.656, 2.904], [3.702, 4.51, 2.297], [9.836, 9.001, 7.779], [6.045, 10.503, 2.816], [4.353, 2.988, 9.6], [5.691, 2.848, 5.303], [9.27, 1.811, 3.07], [5.75, 10.1, 6.635], [4.511, 9.263, 1.165], [7.144, 6.042, 5.813], [3.328, 2.345, 3.86], [2.896, 9.679, 6.58], [0.577, 2.495, 3.517], [1.462, 9.778, 0.443], [8.163, 3.533, 5.339], [6.533, 5.473, 9.122], [7.357, 2.696, 9.958], [3.691, 0.042, 10.257], [8.062, 0.277, 7.134], [1.683, 4.762, 4.016], [7.142, 8.073, 8.11], [4.406, 1.496, 7.324], [10.049, 7.175, 1.942], [6.789, 8.477, 10.793], [2.738, 0.268, 2.006], [7.66, 1.209, 1.464], [9.823, 4.689, 3.446], [2.802, 4.04, 6.226], [6.718, 2.338, 7.715], [7.866, 6.241, 0.558], [5.797, 4.238, 0.337], [1.387, 8.29, 9.245], [10.806, 0.416, 6.994], [4.721, 5.332, 4.864], [4.714, 2.01, 1.675], [4.957, 7.347, 6.887], [6.407, 10.848, 9.475], [6.78, 4.62, 3.136], [4.602, 0.471, 4.896], [9.337, 8.164, 10.354], [7.134, 7.821, 2.518]], "Ta": [[8.578, 8.107, 1.217], [1.953, 0.602, 10.906], [5.139, 9.612, 10.286], [2.287, 9.074, 2.067], [5.465, 8.586, 2.779], [9.71, 3.153, 4.434], [6.772, 7.77, 6.26], [10.557, 7.642, 8.78], [4.045, 3.539, 0.723], [0.251, 5.918, 2.838], [2.607, 6.987, 9.924], [1.881, 2.825, 4.923], [1.089, 4.199, 10.486], [7.592, 6.925, 9.535], [3.415, 2.968, 7.768], [3.376, 5.8, 3.658], [7.891, 0.281, 3.022], [6.111, 1.163, 6.227], [0.967, 7.47, 5.548], [7.876, 1.135, 8.957]], "Ti": [[0.234, 2.038, 7.936], [9.353, 10.111, 6.259], [4.38, 9.676, 5.533], [0.139, 0.52, 3.218], [9.422, 1.908, 0.784], [1.512, 10.809, 6.225], [6.068, 3.669, 9.108], [3.97, 5.871, 6.774], [6.516, 4.385, 4.906], [4.134, 0.896, 3.014], [7.301, 4.646, 1.395]]}}, "structure_relaxed_by_dft": {"cubic_cell_side_angstrom": 10.852, "positions_angstrom": {"O": [[9.384, 2.299, 8.156], [9.577, 0.062, 4.405], [9.044, 6.306, 8.723], [9.055, 0.703, 10.266], [2.988, 5.024, 10.566], [3.668, 9.251, 3.508], [5.684, 8.34, 4.588], [2.782, 6.648, 5.379], [2.042, 1.72, 6.703], [8.857, 9.809, 2.056], [10.464, 3.089, 10.481], [2.945, 6.084, 8.095], [7.116, 0.878, 4.654], [4.561, 6.864, 2.508], [0.115, 0.997, 1.298], [0.257, 9.319, 5.688], [0.429, 6.892, 7.174], [0.706, 5.968, 9.749], [10.698, 6.814, 4.602], [0.997, 0.91, 9.249], [4.176, 8.154, 9.438], [8.646, 3.686, 1.242], [1.647, 3.377, 8.63], [1.923, 7.129, 3.095], [0.046, 3.052, 5.893], [0.772, 4.871, 1.383], [8.191, 8.79, 5.552], [1.507, 0.611, 4.592], [2.262, 2.591, 0.361], [4.876, 4.258, 7.508], [2.503, 7.493, 0.753], [0.76, 9.57, 2.963], [3.683, 4.421, 2.269], [9.73, 9.033, 7.803], [5.981, 10.449, 2.727], [4.377, 2.938, 9.549], [5.633, 2.793, 5.303], [9.213, 1.84, 2.939], [5.683, 9.934, 6.602], [4.376, 9.221, 1.135], [7.089, 5.991, 5.903], [3.357, 2.259, 3.856], [2.637, 9.248, 6.257], [0.573, 2.457, 3.478], [1.382, 9.692, 0.463], [8.141, 3.44, 5.382], [6.448, 5.52, 9.137], [7.405, 2.755, 9.916], [3.59, 0.056, 10.192], [7.932, 0.304, 7.074], [1.722, 4.683, 3.95], [7.036, 8.09, 8.112], [4.372, 1.397, 7.32], [10.128, 7.166, 1.976], [6.65, 8.469, 0.003], [2.681, 0.248, 2.025], [7.538, 1.276, 1.41], [9.782, 4.696, 3.546], [2.845, 3.98, 6.174], [6.639, 2.336, 7.704], [7.851, 6.271, 0.618], [5.788, 4.213, 0.37], [1.391, 8.296, 9.194], [10.708, 0.487, 6.933], [4.751, 5.28, 4.83], [4.686, 1.93, 1.639], [4.854, 7.41, 6.737], [6.351, 10.833, 9.425], [6.793, 4.548, 3.182], [4.519, 0.338, 4.909], [9.248, 8.21, 10.344], [7.241, 7.798, 2.609]], "Ta": [[8.655, 8.082, 1.322], [1.824, 0.605, 0.012], [5.053, 9.618, 10.202], [2.294, 8.971, 2.015], [5.503, 8.512, 2.642], [9.663, 3.079, 4.417], [6.731, 7.756, 6.254], [10.464, 7.667, 8.79], [4.038, 3.454, 0.704], [0.333, 5.845, 2.923], [2.606, 6.951, 9.805], [1.904, 2.776, 4.878], [1.085, 4.211, 10.442], [7.503, 6.977, 9.57], [3.408, 2.926, 7.736], [3.433, 5.765, 3.585], [7.82, 0.342, 2.967], [6.047, 1.09, 6.237], [1.1, 7.61, 5.648], [7.841, 1.162, 8.903]], "Ti": [[0.208, 2.09, 7.875], [9.282, 10.08, 6.208], [4.341, 9.439, 5.465], [0.143, 0.476, 3.166], [9.33, 1.963, 0.76], [1.473, 10.743, 6.216], [6.073, 3.692, 9.089], [3.991, 5.817, 6.696], [6.507, 4.311, 4.961], [4.135, 0.795, 2.991], [7.264, 4.674, 1.438]]}}, "run_times": ["melt and quench on the learned potential PET-MAD-S 1.6 (with VASP's single points, to correct its pressure), 5 runs (103 atoms): 6,076 to 8,350 s each on 4 vCPUs (AMD EPYC, Intel Xeon).", "r²SCAN+rVV10 relaxation in VASP, 6 runs (96 to 103 atoms): 1,388 to 2,783 s each on 16 vCPUs (AMD EPYC).", "r²SCAN response to a field in VASP, 4 runs (96 to 103 atoms): 1,227 to 3,080 s each on 16 vCPUs (AMD EPYC, Intel Xeon).", "r²SCAN+rVV10 force constants in VASP, 4 runs (96 to 103 atoms): 779 to 1,209 s each on 16 vCPUs (AMD EPYC).", "r²SCAN+rVV10 elastic constants in VASP, 6 runs (96 to 103 atoms): 949 to 2,578 s each on 16 vCPUs (AMD EPYC, Intel Xeon).", "HSE06 levels in VASP, 4 runs (96 to 103 atoms): 180 to 357 s each on 16 vCPUs (AMD EPYC, Intel Xeon).", "r²SCAN optical spectrum in VASP, 4 runs (96 to 103 atoms): 588 to 866 s each on 16 vCPUs (AMD EPYC, Intel Xeon).", "r²SCAN response to a field in VASP (again, by damped steps, as the Born charges had missed their sum rule) (103 atoms): 3,662 s on 16 vCPUs (AMD EPYC).", "melt and quench on the learned potential PET-MAD-S 1.6 (96 atoms): 4,130 s on 4 vCPUs (Intel Xeon)."]}